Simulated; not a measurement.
{"formula": "SrGeSe3", "space_group": "P2_1/c", "property": "relaxed structure and formation energy", "method": {"name": "r²SCAN+rVV10", "program": "dft"}, "notes": ["The hull is built from a list of measured and predicted phases of these elements, in the same method. Most of those were relaxed by a learned potential and then loosely by DFT, which in a few left the potential's cell as it was.", "A label such as Se1 counts that element's sites, in the structure's order.", "The formation energy is relative to fcc Sr (ferromagnetic in r²SCAN+rVV10, unlike the real metal; the moments lower that metal by about 8 meV per Sr atom), diamond Ge and trigonal Se.", "Our list of phases has no other structure of this formula, so none was compared."], "caution": "Some of these results are doubtful; see the notes after them.", "values": {"formation_energy_eV_per_atom": -1.073, "energy_above_hull_meV_per_atom": 77, "cohesive_energy_eV_per_atom": 3.89, "band_gap_eV": 0.84, "gap_is_direct": false, "least_direct_gap_eV": 1.18, "density_g_per_cm3": 4.9, "volume_Å3_per_atom": 26.93, "magnetic_order": "none", "dimensions_of_bonding": 3, "is_polar": false, "nearest_neighbours_Å": {"Ge–Se": 2.34, "Sr–Se": 3.18}, "neighbours": {"Sr": "10 Se (8 at 3.18 to 3.41 and 2 at 3.92 to 3.94 Å)", "Ge": "4 Se at 2.34 to 2.41 Å [GeSe₄, with angles of 99 to 137°]", "Se1": "1 Ge at 2.35 Å and 4 Sr (1 at 3.18, 1 at 3.37 and 2 at 3.41 Å)", "Se2": "1 Ge at 2.34 Å and 4 Sr (3 at 3.25 to 3.33 and 1 at 3.94 Å)", "Se3": "2 Ge at 2.40 and 2.41 Å (81° apart) and 2 Sr at 3.36 and 3.92 Å"}, "shortest_distances_of_other_pairs_Å": {"Ge–Ge": 3.11}, "lowest_mixture_of_other_formulas": [{"formula": "Sr2GeSe4", "space_group": "Ama2", "share_of_atoms": 0.7, "formation_energy_eV_per_atom": -1.513, "structure_is_from": "the Materials Project"}, {"formula": "GeSe2", "space_group": "I-42d", "share_of_atoms": 0.3, "formation_energy_eV_per_atom": -0.301, "structure_is_from": "the Materials Project"}], "energy_above_that_mixture_meV_per_atom": 77}, "structure": {"cell": {"a": 9.452, "b": 6.203, "c": 11.971, "beta": 129.88}, "sites": [["Sr", "4e", 0.0332, 0.2358, 0.148], ["Ge", "4e", 0.4889, 0.6844, 0.9066], ["Se", "4e", 0.1842, 0.7165, 0.21], ["Se", "4e", 0.2158, 0.1999, -0.0063], ["Se", "4e", 0.5043, 0.7004, 0.1149]], "relaxed_in": "r²SCAN+rVV10", "before_relaxation": {"source": "a calculated one from the Alexandria database", "space_group": "P2_1/c", "cell": {"a": 9.405, "b": 6.463, "c": 12.086, "beta": 129.43}, "sites": [["Sr", "4e", 0.0581, 0.2321, 0.1604], ["Ge", "4e", 0.4749, 0.6908, 0.9031], ["Se", "4e", 0.1592, 0.7216, 0.2042], ["Se", "4e", 0.2334, 0.168, 0.0016], ["Se", "4e", 0.493, 0.6812, 0.1137]]}}, "notes_on_the_results": {"notes": ["DFT reaches this structure both by itself and after a learned potential has taken the relaxation's first steps. No distortion of lower symmetry was looked for, except any that an order of spins or orbitals brings, so the crystal may be unstable against one.", "Through its 10 Se, Sr shares faces with 4 Sr, edges with 4 Sr and 4 Ge, and corners with 2 Sr and 4 Ge. Through its 4 Se, Ge shares edges with 4 Sr and 1 Ge, and corners with 4 Sr.", "No moments survive from a start with parallel spins.", "The band gap is indirect, from the zone-boundary point k = (0.5, 0, 0) to Γ. The least direct gap lies at Γ. Here k is in the reciprocal axes of the conventional cell.", "At its size, the gap in r²SCAN+rVV10 is typically 20 to 40% too narrow, by our tests, and can be under half the real one."], "on_the_method": {"known_error": "On compounds with a large volume per atom in our tests, it missed measured formation enthalpies by 0.06 eV per atom and volumes by 1.7% on average. Its competing phases and elements may have used any of our builds. Put on one zero, their energies agreed within 0.13 meV per atom in nine of ten, but about one magnetic run in fifty ended in another state."}}, "run_times": {"relaxation_and_ground_state": ["The learned potential PET-MAD, first guess at the structure, which DFT may not use (20 atoms): 19 s on 4 vCPUs (AMD EPYC).", "r²SCAN+rVV10 single point, 3 runs (20 atoms): from 14 s (18 k-points, spin-polarised) to 22 s (72 k-points) on 16 vCPUs (Intel Xeon), summing to 56 s.", "r²SCAN+rVV10 relaxation, 3 runs (20 atoms, 7 steps): from 22 s (32 k-points) to 32 s (36 k-points) on 16 vCPUs (Intel Xeon), summing to 78 s.", "r²SCAN+rVV10 single point with band energies, 4 runs (20 atoms, 48 k-points): from 19 s (bands at 15 k-points) to 59 s (bands at 102 k-points) on 16 vCPUs (Intel Xeon), summing to 2.2 min.", "Together these used 73 vCPU-minutes."]}}